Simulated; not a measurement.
{"formula": "Cs2EuNb6Br18", "space_group": "R-3", "property": "Mössbauer parameters", "of": {"nucleus": "151Eu"}, "method": {"name": "r²SCAN+rVV10", "program": "dft", "known_error": "In our tests its isomer shifts missed 26 measured ones by 1.3 mm/s on average, of a range of 14."}, "notes": ["The parameters are for atoms at rest. Velocities are for the γ ray of 21.54 keV. The coupling is eQVzz, for the ground level's tabulated quadrupole moment Q of +903 mb (Stone, IAEA, INDC(NDS)-0833, 2021).", "The isomer shift is against EuF₃, from the density at the nucleus by a straight line that is fitted to the measured shifts of 26 sites. It spreads the shifts of Eu(II) about half as widely again as they are measured. For Eu(III) it has held only in oxides and a fluoride. Beside Cl and Br, r²SCAN left that ion partly divalent, and its shift 4 mm/s too low. We haven't compared this nucleus's calculated couplings with measured ones.", "Spin–orbit coupling is left out, which can move the gradients at and beside Eu. In our tests it moved some heavy elements' by next to nothing, and Bi's in Bi₂Se₃ by over half.", "The gradients are those of the magnetic state, whose order, uneven filling of the orbitals or slight distortion can give a site a gradient or an asymmetry that the structure's symmetry forbids.", "The remaining notes are on the crystal's structure and ground state.", "r²SCAN can make the volume of a compound of divalent Eu 5% too small.", "r²SCAN puts europium's filled 4f states too high, so the real gap may be much wider than r²SCAN's.", "r²SCAN+rVV10 can choose the wrong magnetic order, or give one to a crystal that really has none."], "caution": "The crystal's structure or ground state is in some doubt; see the notes after the results.", "structure": {"cell": {"a": 9.905, "c": 27.345}, "sites": [["Cs", "6c", 0, 0, 0.2771], ["Eu", "3a", 0, 0, 0], ["Nb", "18f", 0.0336, 0.1867, 0.5438], ["Br", "18f", 0.0323, 0.2608, 0.9375], ["Br", "18f", 0.0409, 0.2293, 0.3917], ["Br", "18f", 0.0608, 0.2507, 0.1658]], "relaxed_in": "r²SCAN+rVV10", "starting_structure": "a calculated one from the Open Quantum Materials Database"}, "values": {"sites": {"Eu": {"isomer_shift_mm_per_s": -11.6, "quadrupole_coupling_mm_per_s": -1.07, "Vzz_1e21_V_per_m2": -0.86, "asymmetry": 0, "Vzz_axis": "along c"}}}, "ground_state": {"method": "r²SCAN+rVV10", "program": "dft", "energy_above_hull_meV_per_atom": 0, "magnetic_order": "ferromagnetic", "kind_of_order_is_decided_in_this_method": false}, "notes_on_the_results": {"notes": ["No hyperfine field is given, since in our tests at Eu and Gd its contact part was 3 to 8 times the whole measured field.", "The remaining notes are on the crystal's structure and ground state.", "The magnetic order is undecided, since the lowest states are too close to rank with confidence. The spins lie 9.9 Å or more apart and hardly couple, so they would be paramagnetic at all but the lowest temperatures."]}, "run_times": {"this_property": ["r²SCAN+rVV10 single point with electric field gradients, 2 runs (27 atoms, spin-polarised): 11 min (81 k-points) and 27 min (162 k-points) on 16 vCPUs (AMD EPYC)."]}}